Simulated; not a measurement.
{"formula": "Li3PO4", "space_group": "Pmn2_1", "property": "point defect", "of": {"defect": "Zn on Li's site", "site": ["Li", "4b", 0.2473, 0.3272, 0.5009]}, "method": {"name": "DD-RSH-CAM supercell at one k-point, with the atoms held where r²SCAN left them after a search in PBEsol, and corrected for its size", "program": "VASP 6.6.1, with our DFT code for the band gap and the permittivities, and pydefect 0.10.1 for the correction", "known_error": "Seventeen donors' levels were 0.19 eV from measured ones on average, but the six deeper than 0.1 eV were 0.4 off and the worst 1.7."}, "notes": ["Charges from +1 to −1 were calculated, in a supercell of 128 atoms whose images lie 11.4 Å apart. There, at one mean-value k-point, away from Γ, VASP relaxed twelve defect structures with PBEsol, and then, with r²SCAN, the best at each charge that the defect held. A relaxation stops, often at its first step in the second functional, once it is predicted to gain under 4 meV more in the first or 8 meV in the second, and that gain is counted. One that runs out of steps may have up to 50 meV left. The size correction (after Kumagai and Oba) uses a static permittivity of 5.0 to 5.7 by axis. Of two sites it is on the one that is lowest at a charge of +1, by 0.03 eV in PBEsol. Its other charges were started only there, and on another site its levels may differ.", "Only the nearest neighbours are listed, so longer bonds may be left out.", "In our tests on nine oxides of Zn, Cd or main-group metals, DD-RSH-CAM's gap was always wider than the measured one, by 0.7 eV on average. So this gap may be too wide, and levels may lie nearer one edge or both than is given.", "The remaining notes are on the crystal's structure and ground state.", "The gap in r²SCAN is typically 20 to 30% too narrow, by our tests."], "values": {"host_band_gap_eV": 10.94, "stable_charges": [1, -1], "transition_levels": [{"charges": "+1/-1", "above_valence_band_eV": 8.34, "below_conduction_band_eV": 2.59}]}, "structure": {"cell": {"a": 6.086, "b": 5.213, "c": 4.83}, "sites": [["Li", "2a", 0, 0.1581, 0], ["Li", "4b", 0.2473, 0.3272, 0.5009], ["P", "2a", 0, 0.8254, 0.509], ["O", "2a", 0, 0.1065, 0.4072], ["O", "2a", 0, 0.8198, 0.8285], ["O", "4b", 0.2082, 0.6865, 0.4026]], "relaxed_in": "r²SCAN", "starting_structure": "a measured one from the Crystallography Open Database"}, "ground_state": {"method": "r²SCAN", "program": "our DFT code", "energy_above_hull_meV_per_atom": 0, "magnetic_order": "none"}, "notes_on_the_results": {"notes": ["VASP then ran DD-RSH-CAM on three of the defect's structures and on the perfect cell, with the atoms held. Those are the states that were stable in r²SCAN or might become so, and the hybrid hasn't tested any other charge. The valence-band top is the perfect cell's highest level, moved by r²SCAN's step from its k-point to the true top, and the gap of 10.9 eV is DD-RSH-CAM's by our DFT code. DD-RSH-CAM's share of exact exchange falls from 100% at short range to 41% at long range, which is the inverse of the crystal's electronic permittivity, and is half way between at 0.3 Å.", "As the Fermi level rises through the gap, the defect's charge goes from +1 to −1. (+1/−1) lies 8.34 eV above the valence-band top and 2.59 eV below the conduction-band bottom. It takes more than one electron at once (negative U), and there the charge 0 lies 0.21 eV higher.", "Counting from the valence-band top, the study from r²SCAN's energies, in HSE06's gap of 8.0 eV, has (+1/−1) at 6.12 eV. That puts (+1/−1) 1.89 eV below HSE06's conduction-band bottom.", "At a charge of +1, it has 4 O at 1.96 Å, where Li had 4 O at 1.91 to 1.96 Å. At a charge of −1, it has 4 O at 2.32 to 2.53 Å and 2 Li at 2.80 to 2.83 Å, where Li had 4 O at 1.91 to 1.96 Å and 1 Li at 2.98 Å, and 2 O atoms have moved 0.6 to 0.7 Å away from the defect's site."]}, "run_times": {"this_property": ["Our DFT code, r²SCAN DFPT permittivity and Born charges with their ground state (16 atoms, 72 k-points, further k-points of its own for the field's response): 19 s on 4 vCPUs (Intel Xeon 6975P-C).", "Our DFT code, RPA@r²SCAN dielectric matrix at one q-point with its ground state (16 atoms, 4 k-points, 639 empty bands, 150 eV screening cutoff): 12 s on 16 vCPUs (AMD EPYC).", "Our DFT code, DD-RSH-CAM single point (16 atoms, 36 k-points): 17 s on 16 vCPUs (AMD EPYC).", "Our DFT code, DD-RSH-CAM's screened stand-in single point with band energies (16 atoms, 36 k-points, bands at 4 k-points): 31 s on 16 vCPUs (AMD EPYC).", "Our DFT code, r²SCAN single point (16 atoms, 72 k-points): 5 s on 4 vCPUs (AMD EPYC 9R45).", "Our DFT code, HSE06 single point with band energies (16 atoms, 36 k-points, bands at 4 k-points): 35 s on 16 vCPUs (AMD EPYC).", "Our DFT code, r²SCAN single point with band energies (16 atoms, 108 k-points, bands at 4 k-points): 9 s on 4 vCPUs (AMD EPYC).", "Our DFT code, r²SCAN DFPT Γ-point phonons, permittivity and Born charges with their ground state (16 atoms, 72 k-points, further k-points of its own for the field's response): 23 s on 16 vCPUs (AMD EPYC).", "pydefect, finite-size charge corrections, 13 runs: 2 to 3 s each on 4 vCPUs, summing to 28 s.", "Its runs, timed or not, include those on the perfect crystal, and the semilocal search for the defect's structures."]}}